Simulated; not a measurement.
{"formula": "MgAg4Al", "space_group": "Amm2", "property": "plasma frequency and Fermi velocity", "method": {"name": "r²SCAN", "program": "The DFT code and BoltzTraP2 26.3.1", "known_error": "In our tests on 28 metals, its plasma frequencies missed the measured ones by 13% in the median and were mostly too high, most of all in the magnets Fe and FeSn, at 1.7 and 2.6 times the measured."}, "notes": ["BoltzTraP2 interpolated the bands from 2244 irreducible k-points. The sums over the Fermi surface are at 300 K, without spin–orbit coupling. The plasma frequency is Drude's, unscreened. All electrons are taken to have one mean free path λ, which isn't calculated. Correlations that make electrons heavier are left out."], "caution": "The crystal's structure or ground state is in some doubt; see the notes after the results.", "structure": {"cell": {"a": 4.168, "b": 3.919, "c": 12.501}, "sites": [["Mg", "2a", 0, 0, 0], ["Ag", "2a", 0, 0, 0.3314], ["Ag", "2a", 0, 0, 0.6643], ["Ag", "2b", 0.5, 0, 0.1649], ["Ag", "2b", 0.5, 0, 0.4887], ["Al", "2b", 0.5, 0, 0.822]], "relaxed_in": "r²SCAN", "starting_structure": "a calculated one from the Alexandria database"}, "values": {"plasma_frequency_eV": 7.77, "rms_fermi_velocity_1e5_m_per_s": 11.9, "resistivity_times_mean_free_path_1e-16_ohm_m2": 10.1, "lowest_plasma_frequency_eV": 7.42, "highest_plasma_frequency_eV": 8.38, "resistivity_times_mean_free_path_along_best_axis_1e-16_ohm_m2": 9.17, "resistivity_times_mean_free_path_along_worst_axis_1e-16_ohm_m2": 10.7}, "ground_state": {"method": "r²SCAN", "program": "dft", "energy_above_hull_meV_per_atom": 23, "magnetic_order": "none"}, "notes_on_the_results": {"notes": ["The plasma frequency is 8.38 eV along b, 7.46 along a and 7.42 along c, with a root mean square of 7.77. On their own k-mesh, these sums have 0.28 states per eV and atom at the Fermi level.", "The resistivity times λ is 9.17 × 10⁻¹⁶ Ω m² along b, 10.6 along c and 10.7 along a, with a harmonic mean of 10.1.", "The remaining notes are on the crystal's structure and ground state.", "The crystal's relaxation moved far from the starting structure."]}, "run_times": {"this_property": ["r²SCAN single point with band energies (6 atoms, 480 k-points, bands at 132 k-points): 23 s on 4 vCPUs (AMD EPYC).", "r²SCAN single point with band energies, 4 runs (6 atoms, 480 k-points): from 12 s (bands at 342 k-points) to 18 s (bands at 320 k-points) on 16 vCPUs (AMD EPYC), summing to 66 s.", "BoltzTraP2, band interpolation and Boltzmann transport, 4 runs (6 atoms, 4 bands): from 7 s (342 irreducible k-points) to 37 s (2,244 irreducible k-points) on 4 vCPUs (AMD EPYC), summing to 64 s.", "r²SCAN single point with band energies, 3 runs (6 atoms, 480 k-points): from 13 s (bands at 320 k-points) to 19 s (bands at 1,122 k-points) on 16 vCPUs (AMD EPYC), summing to 50 s.", "Together these used 37 vCPU-minutes."]}}